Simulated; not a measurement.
{"material": "amorphous Zn₃₃Ga₂₈Sn₂₁In₁₈ oxide", "family": "amorphous oxide semiconductors", "design": {"base": "Zn", "second": "Sn", "second_percent": 21, "third": "In", "third_percent": 18, "fourth": "Ga", "fourth_percent": 28}, "nominal_atomic_percent": {"Ga": 11.48, "In": 7.38, "O": 59.02, "Sn": 8.61, "Zn": 13.52}, "method": "One cell of this glass, which learned potentials quenched from the melt and DFT then relaxed. One cell's values scatter about the glass's. Springs kept the hot anions from pairing. So fast a quench leaves more disorder than a real glass has, and the composition may really crystallise or unmix. VASP then calculated the cells in r²SCAN+rVV10 at one k-point, without spin. A cell counts as relaxed if no force is over 0.15 eV/Å. A learned potential proposes how the ions follow a strain or a field, and directions in which it slides are pinned. That can leave one cell's modulus a fifth too high. The moduli are Voigt's averages, an upper bound. Neighbours are counted within 1.32 times the cation's usual distance to its three nearest anions, and their means are over the cations. The mean bond length averages each kind of bond's median. The formation energy is from the elements' crystals and molecules, whose runs had their own cutoff and k-meshes, with no correction. The electrons' responses are plain r²SCAN's. ε∞ is from our DFT code, by perturbation theory on a 3×3×3 mesh, with the cells as VASP had relaxed them. The ions' part of κ is VASP's, with Born charges from a finite field at one k-point. The spectrum is VASP's, of independent electrons on a 3×3×3 mesh, with the empty bands raised by HSE06's shift. Tauc's line is fitted where α is 30,000 to 200,000 per cm, and no gap is given where it ends well below the cells' lowest transitions. The index is at 633 nm, from our DFT code's ε∞, with that spectrum's dispersion.", "check_against_measurements": {"summary": "Against measurements on dense films and bulk glasses of oxides and oxynitrides, this method's mean error, and its root-mean-square error in a change, were: density 1% low and 5% (45 cases); Young's modulus 18% low and 21% (29 cases); index 1% high and 3% (34 cases); dielectric constant κ 3% low and 37% (76 cases); Tauc gap 13% low and 23% (31 cases, and 1 with no value). Over amorphous materials of all sorts, they were 1% high and 2% for 50 bond lengths, and 1% high and 13% for 53 coordination numbers. No formation energy or thermal conductivity was compared. Those cases had ε∞ from VASP's finite field at one k-point, so the index and κ with our DFT code's ε∞ haven't been compared with measurements.", "properties": {"density": {"bar": "met", "least_change_taken_as_resolved": "12%"}, "Young's modulus": {"bar": "missed, with an error in a change of 21% (23% among films), against a bar of 11% and 64% for predicting no change", "least_change_taken_as_resolved": "26%"}, "refractive index": {"bar": "missed, with an error in a change of 4.1% among films, against a bar of 3.5% and 19% for predicting no change", "least_change_taken_as_resolved": "7%"}, "dielectric constant κ": {"bar": "missed, with an error in a change of 37% (45% among films), against a bar of 15% and 90% for predicting no change", "least_change_taken_as_resolved": "57%"}, "mean bond length": {"bar": "missed, with an error in a change of 2.7% among films, against a bar of 2% and 22% for predicting no change", "least_change_taken_as_resolved": "4%"}, "mean coordination number": {"bar": "missed, with an error in a change of 13% (15% among films), against a bar of 10% and 69% for predicting no change", "least_change_taken_as_resolved": "17%"}}}, "atoms_in_the_cell": {"Ga": 12, "In": 8, "O": 60, "Sn": 8, "Zn": 14}, "density_g_per_cm3": 6.236, "youngs_modulus_gpa": 127.35, "mean_coordination": 5.095, "mean_bond_length_angstrom": 2.027, "formation_energy_ev_per_atom": -1.801, "static_dielectric_constant": 15.354, "refractive_index": 2.102, "bulk_modulus_gpa": 143.398, "shear_modulus_gpa": 47.097, "electronic_dielectric_constant": 4.216, "hse06_gap_between_levels_at_gamma_ev": 2.684, "failures": [], "structure_from_the_learned_potential": {"cubic_cell_side_angstrom": 10.707, "positions_angstrom": {"Ga": [[4.055, 1.354, 3.01], [1.858, 3.768, 3.081], [9.87, 4.691, 7.491], [10.161, 3.491, 1.012], [9.8, 8.099, 3.172], [2.169, 6.692, 4.433], [5.056, 6.517, 7.147], [4.565, 5.592, 2.34], [8.999, 9.811, 8.326], [7.909, 4.383, 9.951], [6.087, 2.73, 7.81], [8.445, 3.018, 5.22]], "In": [[9.713, 9.749, 0.627], [6.805, 3.016, 2.341], [6.66, 8.07, 10.059], [4.964, 5.293, 10.11], [1.356, 8.757, 9.392], [1.321, 6.396, 1.336], [0.338, 1.921, 8.869], [6.922, 10.152, 2.06]], "O": [[8.446, 7.427, 5.629], [4.203, 10.011, 7.022], [10.041, 2.035, 5.376], [4.595, 2.518, 6.725], [3.168, 4.551, 9.512], [7.277, 9.276, 8.507], [0.173, 0.336, 1.865], [0.699, 0.048, 9.974], [0.906, 3.98, 7.709], [3.734, 5.178, 6.896], [7.836, 4.215, 3.839], [8.3, 3.175, 0.656], [2.582, 2.209, 2.243], [1.513, 1.302, 7.188], [6.08, 5.04, 6.019], [5.889, 6.618, 8.786], [9.828, 6.456, 7.956], [9.185, 3.686, 8.845], [10.613, 3.103, 2.815], [7.892, 6.123, 10.519], [6.529, 10.341, 5.656], [5.423, 9.595, 0.305], [5.477, 4.31, 1.258], [0.792, 2.644, 0.064], [6.206, 6.307, 3.027], [2.744, 4.791, 1.651], [3.016, 8.415, 5.004], [4.16, 0.537, 4.698], [1.014, 5.47, 3.495], [10.307, 5.291, 0.801], [8.208, 0.435, 0.77], [2.44, 3.292, 4.818], [8.843, 6.533, 3.233], [8.033, 1.634, 3.636], [2.548, 7.663, 2.591], [9.514, 9.568, 6.566], [8.84, 9.718, 3.461], [0.863, 0.128, 4.454], [3.295, 1.523, 10.408], [10.664, 8.103, 1.55], [0.402, 8.002, 4.483], [4.658, 6.877, 0.875], [1.052, 8.956, 7.338], [1.366, 6.37, 6.269], [3.108, 10.431, 2.35], [1.215, 6.674, 9.789], [9.213, 0.903, 8.595], [3.397, 7.295, 8.213], [7.254, 2.357, 6.435], [5.182, 2.86, 3.906], [5.601, 1.228, 1.85], [2.606, 9.301, 0.181], [9.822, 8.651, 9.538], [7.819, 8.45, 1.087], [5.687, 7.613, 5.781], [5.397, 9.082, 3.075], [6.313, 3.91, 9.171], [3.759, 5.592, 4.069], [6.155, 1.207, 8.95], [9.338, 4.636, 5.76]], "Sn": [[3.998, 8.704, 1.511], [10.013, 1.04, 3.546], [1.923, 0.582, 0.831], [4.304, 4.064, 5.343], [4.865, 9.3, 5.023], [2.174, 5.641, 8.135], [10.405, 7.598, 6.38], [7.22, 6.088, 4.729]], "Zn": [[1.856, 9.429, 3.649], [3.346, 1.024, 6.571], [5.974, 10.355, 7.692], [6.059, 1.479, 5.129], [1.019, 2.857, 5.995], [0.453, 10.639, 6.302], [2.881, 8.569, 6.941], [8.064, 9.323, 5.28], [9.87, 4.921, 3.744], [5.026, 0.782, 10.566], [9.833, 6.617, 9.976], [2.747, 3.346, 0.249], [7.905, 1.437, 9.912], [7.627, 6.567, 1.712]]}}, "structure_relaxed_by_dft": {"cubic_cell_side_angstrom": 10.684, "positions_angstrom": {"Ga": [[4.046, 1.357, 3.005], [1.856, 3.761, 3.071], [9.847, 4.688, 7.474], [10.133, 3.482, 1.017], [9.781, 8.084, 3.157], [2.163, 6.676, 4.434], [5.05, 6.502, 7.131], [4.55, 5.581, 2.334], [8.974, 9.794, 8.308], [7.89, 4.373, 9.934], [6.074, 2.729, 7.789], [8.422, 3.006, 5.202]], "In": [[9.704, 9.736, 0.618], [6.785, 3.008, 2.33], [6.658, 8.05, 10.045], [4.954, 5.289, 10.084], [1.367, 8.723, 9.374], [1.325, 6.385, 1.324], [0.337, 1.931, 8.855], [6.919, 10.136, 2.06]], "O": [[8.422, 7.406, 5.636], [4.192, 9.98, 7.006], [10.028, 2.031, 5.37], [4.567, 2.521, 6.721], [3.17, 4.529, 9.473], [7.254, 9.238, 8.479], [0.175, 0.341, 1.862], [0.697, 0.045, 9.951], [0.901, 3.965, 7.697], [3.706, 5.191, 6.862], [7.81, 4.203, 3.82], [8.272, 3.166, 0.666], [2.574, 2.204, 2.224], [1.507, 1.304, 7.188], [6.074, 5.013, 6.025], [5.885, 6.613, 8.763], [9.798, 6.452, 7.951], [9.177, 3.67, 8.835], [10.589, 3.093, 2.823], [7.859, 6.115, 10.505], [6.511, 10.313, 5.643], [5.435, 9.575, 0.308], [5.472, 4.3, 1.249], [0.796, 2.645, 0.068], [6.183, 6.299, 3.034], [2.748, 4.786, 1.637], [3.012, 8.389, 4.986], [4.147, 0.534, 4.692], [1.01, 5.465, 3.477], [10.273, 5.29, 0.822], [8.203, 0.446, 0.778], [2.442, 3.275, 4.803], [8.819, 6.521, 3.233], [8.005, 1.619, 3.633], [2.564, 7.633, 2.574], [9.485, 9.555, 6.542], [8.83, 9.712, 3.449], [0.863, 0.117, 4.448], [3.288, 1.517, 10.368], [10.681, 8.104, 1.546], [0.405, 7.977, 4.475], [4.663, 6.87, 0.863], [1.04, 8.936, 7.326], [1.345, 6.346, 6.262], [3.102, 10.404, 2.341], [1.207, 6.641, 9.777], [9.196, 0.911, 8.579], [3.37, 7.289, 8.22], [7.242, 2.331, 6.422], [5.171, 2.861, 3.894], [5.596, 1.224, 1.844], [2.634, 9.293, 0.153], [9.802, 8.625, 9.516], [7.823, 8.436, 1.098], [5.674, 7.582, 5.748], [5.39, 9.072, 3.066], [6.296, 3.915, 9.146], [3.745, 5.569, 4.065], [6.146, 1.208, 8.937], [9.303, 4.641, 5.74]], "Sn": [[3.999, 8.691, 1.501], [9.995, 1.031, 3.542], [1.92, 0.588, 0.825], [4.296, 4.053, 5.336], [4.855, 9.275, 5.008], [2.161, 5.623, 8.121], [10.374, 7.591, 6.371], [7.207, 6.068, 4.73]], "Zn": [[1.845, 9.397, 3.626], [3.33, 1.018, 6.566], [5.955, 10.338, 7.683], [6.05, 1.464, 5.104], [1.024, 2.861, 5.984], [0.436, 10.635, 6.298], [2.868, 8.55, 6.92], [8.043, 9.301, 5.26], [9.85, 4.908, 3.728], [5.02, 0.776, 10.535], [9.799, 6.608, 9.973], [2.758, 3.337, 0.242], [7.887, 1.452, 9.902], [7.601, 6.548, 1.716]]}}, "run_times": ["r²SCAN response to a field in our DFT code, 4 runs (98 to 102 atoms): 27 to 32 s each on one H100."]}